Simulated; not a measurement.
{"formula": "CuFeP2O7", "space_group": "P1", "property": "relaxed structure and formation energy", "method": {"name": "r²SCAN+U (U = 2.5 eV on Fe)", "program": "dft", "known_error": "On oxides and halides with a U in our tests, it missed measured formation enthalpies by 0.03 eV per atom and volumes by 1% on average. Its competing phases and elements may have used any of our builds. Put on one zero, their energies agreed within 0.13 meV per atom in nine of ten, but about one magnetic run in fifty ended in another state."}, "notes": ["The hull is built from a list of measured and predicted phases of these elements, in the same method. Most of those were relaxed by a learned potential and then loosely by DFT, which in a few left the potential's cell as it was.", "The energies of the metals with a U, and of O₂, F₂ and Cl₂, each have a shift that is fitted to measured formation enthalpies.", "A label such as P1 counts that element's sites, in the structure's order.", "The formation energy is relative to fcc Cu, Fe's fitted energy, black P (measured enthalpies usually start from red P or else from white P, which lies higher) and O₂'s fitted energy.", "r²SCAN binds monovalent Cu in oxides too weakly against divalent Cu and the metal, by about 0.1 eV for each Cu atom in our test against measurement. So it makes Cu₂O unstable against CuO and Cu, though the real one is stable.", "Its gap is called direct or indirect in the zone of the magnetic cell, which is twice as large as the crystal's primitive cell and folds its bands.", "r²SCAN+U can choose the wrong magnetic order, or give one to a crystal that really has none.", "With a U, an order of the d orbitals can distort a crystal far more than it really does."], "caution": "Some of these results are doubtful; see the notes after them.", "values": {"formation_energy_eV_per_atom": -2.053, "energy_above_hull_meV_per_atom": 20, "band_gap_eV": 0.14, "gap_is_direct": true, "least_direct_gap_eV": 0.14, "density_g_per_cm3": 4.04, "volume_Å3_per_atom": 10.97, "magnetic_order": "antiferromagnetic", "kind_of_order_is_decided_in_this_method": true, "net_moment_μB_per_formula_unit": 0.0, "dimensions_of_bonding": 3, "is_polar": true, "nearest_neighbours_Å": {"P–O": 1.5, "Cu–O": 1.97, "Fe–O": 1.97}, "neighbours": {"Cu": "6 O (4 at 1.97 to 2.16 and 2 at 2.52 to 2.61 Å) [1 more O at 3.07 Å]", "Fe": "6 O (5 at 1.97 to 2.14 and 1 at 2.40 Å) [FeO₆ octahedron, uneven bonds, angles 78 to 111°]", "P1 and P2": "4 O at 1.50 to 1.59 Å", "O1": "1 P at 1.53 Å, 1 Cu at 1.97 Å (P–O–Cu 129°) and 1 Fe at 2.40 Å", "O2 and O6": "1 P at 1.50 to 1.51 Å, 1 Fe at 1.97 to 2.02 Å (P–O–Fe 142 to 147°) and 1 Cu at 2.52 to 2.61 Å", "O3, O5 and O7": "1 P at 1.53 to 1.54 Å, 1 Fe at 2.02 to 2.14 Å and 1 Cu at 2.00 to 2.16 Å", "O4": "2 P at 1.58 and 1.59 Å (157° apart)"}, "shortest_distances_of_other_pairs_Å": {"Cu–Fe": 3.17}, "lowest_mixture_of_other_formulas": [{"formula": "CuFe2(P2O7)2", "space_group": "P2_1/c", "share_of_atoms": 0.955, "formation_energy_eV_per_atom": -2.172, "structure_is_from": "the Materials Project"}, {"formula": "Cu", "share_of_atoms": 0.045}], "energy_above_that_mixture_meV_per_atom": 20}, "structure": {"cell": {"a": 4.526, "b": 5.246, "c": 5.406, "alpha": 102.56, "beta": 99.16, "gamma": 100.17}, "sites": [["Cu", "1a", 0, 0, 0], ["Fe", "1a", 0.0027, 0.6259, 0.3877], ["P", "1a", 0.4217, 0.5039, 0.9059], ["P", "1a", 0.6048, 0.0837, 0.4915], ["O", "1a", 0.2282, 0.3736, 0.0716], ["O", "1a", 0.2493, 0.6463, 0.7397], ["O", "1a", 0.2993, 0.9255, 0.317], ["O", "1a", 0.5215, 0.2576, 0.7369], ["O", "1a", 0.7271, 0.6868, 0.0622], ["O", "1a", 0.7797, 0.2564, 0.3498], ["O", "1a", 0.8006, 0.9114, 0.6102]], "relaxed_in": "r²SCAN+U (U = 2.5 eV on Fe)", "before_relaxation": {"source": "a calculated one from the Open Quantum Materials Database", "space_group": "C2", "cell": {"a": 6.564, "b": 8.21, "c": 4.483, "beta": 105.71}, "sites": [["Cu", "2a", 0, 0, 0], ["Fe", "2a", 0, 0.3739, 0], ["P", "4c", 0.2091, 0.7007, 0.4066], ["O", "2b", 0, 0.7466, 0.5], ["O", "4c", 0.1201, 0.1877, 0.2816], ["O", "4c", 0.1938, 0.5428, 0.2341], ["O", "4c", 0.2336, 0.8516, 0.2124]]}}, "notes_on_the_results": {"notes": ["DFT reaches this structure both by itself and after a learned potential has taken the relaxation's first steps. No distortion of lower symmetry was looked for, except any that an order of spins or orbitals brings, so the crystal may be unstable against one.", "The crystal's relaxation began in space group C2 with 11 atoms in the primitive cell, and didn't keep that symmetry.", "Through its 6 O, Cu shares edges with 3 Fe, and corners with 6 P. Through its 6 O, Fe shares edges with 3 Cu, and corners with 6 P. Through its 4 O, each P shares corners with 3 Cu, 3 Fe and 1 P (P–O–P 157°).", "No other structure of this formula was found to lie lower.", "Occupations of the d shells' natural orbitals, out of 1 for each spin, with U = 2.5 eV on Fe: Fe, majority 1.00 × 3, 0.99 × 2 and minority 0.77, 0.14, 0.08, 0.04 × 2.", "The electrons with a U may settle in several states, and this is the lowest that a search found in this cell. The orbitals with a U have less symmetry than the starting structure, and the atoms were free to follow.", "The crystal has moments on Cu, which has no U, and in our tests on such compounds so narrow a gap in r²SCAN+U was typically a seventh of HSE06's."]}, "run_times": {"relaxation_and_ground_state": ["The learned potential PET-OMat, first guess at the structure, which DFT may not use (11 atoms): 11 s on 4 vCPUs (Intel Xeon).", "r²SCAN+U single point, 10 runs: from 11 s to 23 s (both of those: 11 atoms, 80 k-points, spin-polarised) on 4 vCPUs (AMD EPYC), summing to 2.8 min.", "r²SCAN+U single point, 23 runs (spin-polarised): from 10 s (22 atoms, 120 k-points, light settings) to 2.6 min (22 atoms, 432 k-points) on 16 vCPUs, summing to 15 min.", "r²SCAN+U search for the lowest filling of the orbitals, 4 runs (spin-polarised, light settings): from 42 s (11 atoms, 36 k-points) to 92 s (22 atoms, 18 k-points) on 4 vCPUs (AMD EPYC), summing to 4.5 min.", "r²SCAN+U relaxation, 6 runs (spin-polarised): from 20 s (11 atoms, 144 k-points, 6 steps) to 2.6 min (22 atoms, 189 k-points, 11 steps) on 16 vCPUs (AMD EPYC), summing to 9.7 min.", "r²SCAN+U single point with band energies, 3 runs (22 atoms, 384 k-points, spin-polarised): from 69 s (bands at 15 k-points) to 2.0 min (bands at 321 k-points) on 16 vCPUs (AMD EPYC), summing to 4.5 min.", "Together these used 8.2 vCPU-hours."]}}